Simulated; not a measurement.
{"formula": "Ba3PdAu3", "space_group": "Imm2", "property": "electric field gradients and quadrupole couplings", "method": {"name": "r²SCAN", "program": "our DFT code", "known_error": "These runs use's own PAW data, which differ from the ground state's."}, "notes": ["The gradients are for atoms at rest. Vzz is the tensor's principal value of largest size. A coupling is the size of eQVzz/h, for the isotope's tabulated quadrupole moment Q (Stone, IAEA, INDC(NDS)-0833, 2021). A site's number counts its element's sites in the structure's order.", "Spin–orbit coupling is left out, which can move the gradients at and beside Au. In our tests it moved some heavy elements' by next to nothing, and Bi's in Bi₂Se₃ by over half."], "caution": "Some of these results are doubtful; see the notes after them.", "structure": {"cell": {"a": 4.405, "b": 4.744, "c": 20.732}, "sites": [["Ba", "2a", 0, 0, 0], ["Ba", "2a", 0, 0, 0.3633], ["Ba", "2b", 0, 0.5, 0.1759], ["Pd", "2b", 0, 0.5, 0.6113], ["Au", "2a", 0, 0, 0.5373], ["Au", "2a", 0, 0, 0.8266], ["Au", "2b", 0, 0.5, 0.7418]], "relaxed_in": "r²SCAN", "starting_structure": "a calculated one from the Alexandria database"}, "values": {"sites": {"Ba1": {"Vzz_1e21_V_per_m2": -2.77, "asymmetry": 0.34, "isotope": "137Ba", "quadrupole_coupling_size_MHz": 15.8, "highest_NQR_line_MHz": 8.06}, "Ba2": {"Vzz_1e21_V_per_m2": -1.87, "asymmetry": 0.41, "isotope": "137Ba", "quadrupole_coupling_size_MHz": 10.7, "highest_NQR_line_MHz": 5.48}, "Ba3": {"Vzz_1e21_V_per_m2": 4.68, "asymmetry": 0.61, "isotope": "137Ba", "quadrupole_coupling_size_MHz": 26.7, "highest_NQR_line_MHz": 14.1}, "Pd": {"Vzz_1e21_V_per_m2": 9.26, "asymmetry": 0.18, "isotope": "105Pd", "quadrupole_coupling_size_MHz": 148, "highest_NQR_line_MHz": 44.1}, "Au1": {"Vzz_1e21_V_per_m2": 24.6, "asymmetry": 0.31, "Vzz_axis": "along a", "isotope": "197Au", "quadrupole_coupling_size_MHz": 325, "highest_NQR_line_MHz": 165}, "Au2": {"Vzz_1e21_V_per_m2": 20.5, "asymmetry": 0.11, "Vzz_axis": "along a", "isotope": "197Au", "quadrupole_coupling_size_MHz": 272, "highest_NQR_line_MHz": 136}, "Au3": {"Vzz_1e21_V_per_m2": 27.3, "asymmetry": 0.85, "Vzz_axis": "along a", "isotope": "197Au", "quadrupole_coupling_size_MHz": 362, "highest_NQR_line_MHz": 201}}}, "ground_state": {"method": "r²SCAN", "program": "our DFT code", "energy_above_hull_meV_per_atom": 12, "magnetic_order": "none"}, "notes_on_the_results": {"notes": ["By Löwdin's projections in our DFT code, Au1's d orbitals hold 9.71 electrons, and dxy + dx²−y² − (dxz + dyz)/2 − dz² is 0.00, with z along the axis of Vzz; Au2's d orbitals hold 9.72 electrons, and dxy + dx²−y² − (dxz + dyz)/2 − dz² is 0.00, with z along the axis of Vzz; Au3's d orbitals hold 9.73 electrons, and dxy + dx²−y² − (dxz + dyz)/2 − dz² is 0.00, with z along the axis of Vzz. These counts move charge from anions to cations, so they compare only between sites with like neighbours, and to about 0.03 electron. A positive imbalance makes Vzz more positive, but uneven p orbitals, which aren't counted, often outweigh it.", "The gradient at Pd is what is left of large parts that cancel. In our repeats of gradients over 0.3 × 10²¹ V/m² that passed our other checks, our DFT code's and VASP's sizes differed by over a quarter at 3 of 36 sites of Pd.", "The gradient at Au1, Au2 and Au3 is less sure than the known error says. Those of linear gold(I) were 11 to 38% too small, and those of square-planar gold(III) up to 1.9 mm/s off, most of all where the measured one is near zero.", "At Ba1, Ba2, Ba3 and Pd, a coarser mesh of k-points may change the gradient by up to a quarter, or by 0.04 × 10²¹ V/m² where it is small.", "Where the asymmetry is near 1, Vzz's sign and axis say little."]}, "run_times": {"this_property": ["Our DFT code, r²SCAN single point with electric field gradients (7 atoms, 1,920 k-points): 4.1 min on 4 vCPUs (Intel Xeon).", "Our DFT code, r²SCAN single point with electric field gradients on a coarser k-mesh as a check (7 atoms, 945 k-points): 2.3 min on 4 vCPUs (Intel Xeon).", "Our DFT code, r²SCAN single point (7 atoms, 432 k-points): 49 s on 4 vCPUs (AMD EPYC).", "Together these used 29 vCPU-minutes."]}}